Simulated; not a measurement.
{"formula": "GeSe", "space_group": "Fm-3m", "property": "lattice thermal conductivity", "of": {"temperature_K": 300}, "method": {"name": "the phonons' Boltzmann equation by relaxation times, with three-phonon and isotope scattering but none by electrons, and wave-like tunnelling between branches, on forces from r²SCAN", "program": "The DFT code and phono3py 4.13, with our own scripts for the force constants", "known_error": "In our tests near 300 K, some in PBEsol, crystals that were too anharmonic for this method or had imaginary modes came out at 0.3 to 4 times the measured value."}, "notes": ["In r²SCAN the crystal has no gap, or one of under 0.1 eV. Heat that electrons carry, which is most of a good metal's, is left out, and so is their scattering of phonons. In our test, InAs, InSb and black phosphorus, whose calculated gaps are under 0.1 eV, came within 13% of their measured conductivities. Cu, TiC and θ-TaN came within 15% of the lattice's part in published calculations that have that scattering, but W was 4 times as high. Al was about 2 to 3.5 times as high as published even without it. TiN, HfN, TaC and NbC, which were checked for their high values, were 4 to 9 times as high as published lattice parts.", "The supercells' electrons are smeared by 0.2 eV, which weakens any anomaly that comes from the Fermi surface.", "The remaining notes are on the crystal's structure and ground state.", "A real form can lie above another if it is made at high pressure or temperature. DFT can also misrank two forms, as r²SCAN puts rutile above anatase, and hcp Co above bcc."], "caution": "Some of these results are doubtful; see the notes after them.", "structure": {"cell": {"a": 5.619}, "sites": [["Ge", "4a", 0, 0, 0], ["Se", "4b", 0.5, 0.5, 0.5]], "relaxed_in": "r²SCAN", "starting_structure": "a calculated one from the Materials Project"}, "values": {"conductivity_W_per_m_K": null}, "ground_state": {"method": "r²SCAN", "program": "dft", "energy_above_hull_meV_per_atom": 100, "magnetic_order": "none"}, "notes_on_the_results": {"notes": ["The conductivity isn't settled, since the fitted force constants give imaginary phonons, among them one of 104i cm⁻¹ at Γ, with 52% of its kinetic energy on Ge and 48% on Se. That may be the fit's error or a real instability.", "With the imaginary modes simply left out, phono3py gives 1.5 W/(m K) at 300 K, as a mean over directions. That is by relaxation times and tunnelling, and without four-phonon scattering. It may be far off, and counts as no value. In our test in DFT, five real crystals with modes of up to 110i cm⁻¹ came out at 0.3 to 1.9 times their measured conductivities.", "Its harmonic spectrum, by frozen waves, leaves it unsettled whether any mode is imaginary. The lowest came out at 113i cm⁻¹ at Γ. This metal's bands cross so steeply that the k-mesh of its ground state shows a gap. In our test on such a metal, KMo₃Se₃, a strongly imaginary mode vanished with three times the k-points along its chains.", "The remaining notes are on the crystal's structure and ground state.", "Another structure of this formula, one from Alexandria in space group R-3m, whose strongest bonds, judged by their lengths, form layers, lies 97 meV per atom below the crystal.", "The ground state's bands, in r²SCAN, touch or overlap only slightly, and that functional can close a real gap."]}, "run_times": {"this_property": ["Drawing of randomly displaced supercells: 1 s on 4 vCPUs (Intel Xeon).", "r²SCAN single point, 72 runs: from 7 s (20 atoms, 36 k-points) to 90 s (30 atoms, 4×4×4 k-mesh) on 16 vCPUs, summing to 22 min.", "r²SCAN single point, 4 runs: from 19 s (16 atoms, 45 k-points) to 27 s (18 atoms, 40 k-points) on 4 vCPUs (AMD EPYC), summing to 95 s.", "phono3py, harmonic phonons, after a fit of force constants to given forces (2 atoms, 9,261 q-points): 4 s on 16 vCPUs (AMD EPYC).", "phono3py, phonon Boltzmann transport by relaxation times with three-phonon scattering, after a fit of force constants to given forces (2 atoms, 9,261 q-points): 49 s on 16 vCPUs (AMD EPYC).", "Together these used 6.3 vCPU-hours."]}}